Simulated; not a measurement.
{"formula": "C13H12Cl2FeN3O3", "space_group": "P-1", "property": "refractive index and optical absorption", "method": {"name": "r²SCAN+rVV10 by independent particles, moved to HSE06's gap, without excitons, local fields, phonons or spin–orbit coupling", "program": "dft", "known_error": "We have no test on magnets, and in our tests on 54 other crystals with direct gaps over 1.2 eV, it missed the refractive index measured below the gap by 3% on average."}, "notes": ["The onsets share the error of HSE06's gap. In our tests on 44 magnetic insulators of 3d metals, HSE06 missed the measured gap, mostly an edge of absorption, by 0.7 eV on average, and was usually too wide.", "Coordinates of k are in the reciprocal axes of the conventional cell.", "The remaining notes are on the crystal's structure and ground state.", "Without a U, the gap in r²SCAN+rVV10 of a compound with moments on an open d shell can be several times too narrow.", "r²SCAN+rVV10 can choose the wrong magnetic order, or give one to a crystal that really has none."], "caution": "Some of these results are doubtful; see the notes after them.", "values": {"refractive_index_at_long_wavelengths": 1.77, "electronic_permittivity": 3.15, "refractive_index_at_589_nm": 1.82, "refractive_index_at_589_nm_by_polarisation": {"at 45° from a": 1.61, "at 30° from b": 1.89, "at 24° from c": 1.94}, "birefringence_at_long_wavelengths": 0.298, "birefringence_at_589_nm": 0.323, "abbe_number": 23, "onset_of_direct_absorption_at_1_per_μm_eV": 3.89, "onset_above_band_gap_eV": 0.58, "onset_of_direct_absorption_at_10_per_μm_eV": 4.34, "direct_absorption_at_589_nm_per_μm": 0, "efficiency_of_an_ideal_solar_cell_0.5_μm_thick_by_direct_absorption_percent": 0.5}, "structure": {"cell": {"a": 8.276, "b": 8.377, "c": 11.613, "alpha": 101.52, "beta": 96.61, "gamma": 111.78}, "sites": [["N", "2i", 0.1258, 0.027, 0.3088], ["N", "2i", 0.2702, 0.8347, 0.3967], ["N", "2i", 0.2825, 0.6155, 0.207], ["H", "2i", 0.0017, 0.069, 0.1604], ["H", "2i", 0.0494, 0.6775, 0.7204], ["H", "2i", 0.0592, 0.4161, 0.5048], ["H", "2i", 0.2058, 0.2489, 0.5977], ["H", "2i", 0.2173, 0.5216, 0.0221], ["H", "2i", 0.3554, 0.304, 0.0182], ["H", "2i", 0.3758, 0.1186, 0.8213], ["H", "2i", 0.3432, 0.912, 0.8553], ["H", "2i", 0.5218, 0.0254, 0.3128], ["H", "2i", 0.4705, 0.8916, 0.0615], ["H", "2i", 0.5021, 0.2849, 0.2145], ["H", "2i", 0.4977, 0.4804, 0.404], ["Fe", "2i", 0.1692, 0.805, 0.2167], ["C", "2i", 0.0163, 0.2546, 0.3246], ["C", "2i", 0.0439, 0.1136, 0.2574], ["C", "2i", 0.0766, 0.3065, 0.4484], ["C", "2i", 0.1604, 0.2157, 0.5015], ["C", "2i", 0.1819, 0.076, 0.4285], ["C", "2i", 0.2664, 0.9699, 0.4814], ["C", "2i", 0.2824, 0.5097, 0.1045], ["C", "2i", 0.3469, 0.7234, 0.4237], ["C", "2i", 0.358, 0.6046, 0.3125], ["C", "2i", 0.3608, 0.389, 0.1034], ["C", "2i", 0.4429, 0.0385, 0.8504], ["C", "2i", 0.4397, 0.4882, 0.3181], ["C", "2i", 0.4419, 0.3791, 0.2116], ["O", "2i", 0.3233, 0.0125, 0.5906], ["O", "2i", 0.4019, 0.7146, 0.5238], ["O", "2i", 0.4488, 0.9928, 0.2317], ["Cl", "2i", 0.1094, 0.3995, 0.7882], ["Cl", "2i", 0.1231, 0.8299, 0.0272]], "relaxed_in": "r²SCAN+rVV10", "starting_structure": "a measured one from the Crystallography Open Database"}, "ground_state": {"method": "r²SCAN+rVV10", "program": "dft", "energy_above_hull_meV_per_atom": 240, "magnetic_order": "antiferromagnetic"}, "notes_on_the_results": {"notes": ["Every transition is moved up by 1.75 eV, which makes the least direct gap 3.32 eV, as in HSE06. That is also its band gap, to within 0.02 eV.", "The transition across r²SCAN+rVV10's least direct gap, at the zone-boundary point k = (0.5, −0.5, 0.5), is forbidden or nearly so: its Kane energy 2|p|²/m is under 0.01 eV. The first transition at that point whose mean Kane energy is 1 eV or more lies 2.83 eV higher.", "Direct absorption that is under 1 per μm, but can still matter in a thick piece, begins at the least direct gap of 3.32 eV.", "Some polarisation reaches 1 per μm at 3.76 eV, and at 4.26 eV all of them do, a spread of 0.50 eV. The first polarisation lies at 47° from a and the last at 28° from c, 78° apart. In between, the strongest absorption falls back to 0.41 per μm, at 4.07 eV.", "Up to 10 eV, the mean ε₂, smoothed by 0.1 eV, has 5 peaks, of which the lowest in energy and the most prominent are 1.5 at 4.5 eV, 2.9 at 6.2 eV, 3.5 at 7.2 eV and 1.3 at 9.6 eV.", "The shift exceeds the gap that it corrects, so the strength of the absorption near the edge is uncertain. Where that absorption is strong, the index is uncertain too, even at long wavelengths. In a magnet one shift for all transitions is crude, and those within an ion's own shell, which colour many such crystals, are missing."]}, "run_times": {"this_property": ["HSE06 single point with band energies (68 atoms, 12 k-points, bands at 6 k-points, spin-polarised): 3.2 min on 32 vCPUs (Intel Xeon).", "r²SCAN+rVV10 single point with independent-particle optics (68 atoms, 60 k-points, 307 bands, k·p interpolation between the k-points, spin-polarised): 11 min on 16 vCPUs (Intel Xeon).", "r²SCAN+rVV10 single point with independent-particle optics (68 atoms, 60 k-points, 1 k-point for the optics, 99 empty bands, spin-polarised): 6.5 min on 16 vCPUs (Intel Xeon).", "Together these used 6.3 vCPU-hours."]}}